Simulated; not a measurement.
{"formula": "Rb5LiO2Te", "space_group": "P4/mmm", "property": "point defect", "of": {"defect": "O on Te's site"}, "method": {"name": "HSE06 supercell at one k-point, with the atoms held where r²SCAN+rVV10 left them after a search in PBEsol, and corrected for its size", "program": "VASP 6.6.1, with our DFT code for the band gap and the permittivities, and pydefect 0.10.1 for the correction", "known_error": "This sort of defect wasn't checked systematically, but donors' levels deeper than 0.1 eV were 0.3 eV from measured ones on average, and anion vacancies' 0.5 eV; it binds localised holes less deeply than our study in r²SCAN, by up to 2 eV in the widest gaps."}, "notes": ["Charges from +2 to −2 were calculated, in a supercell of 54 atoms whose images lie 12.3 Å apart. There, at one mean-value k-point, away from Γ, VASP relaxed twelve defect structures with PBEsol, and then, with r²SCAN+rVV10, the best at each charge that the defect held. A relaxation stops, often at its first step in the second functional, once it is predicted to gain under 4 meV more in the first or 8 meV in the second, and that gain is counted. One that runs out of steps may have up to 50 meV left. The size correction (after Kumagai and Oba) uses a static permittivity of 7.4 to 7.7 by axis.", "An electron that might trap itself beside it wasn't sought. Only the nearest neighbours are listed, so longer bonds may be left out.", "The remaining notes are on the crystal's structure and ground state.", "Without spin–orbit coupling, a narrow gap in r²SCAN+rVV10 of a compound of Sb, Te, Hg or Tl can be too wide as well as too narrow."], "values": {"host_band_gap_eV": 1.95, "stable_charges": [1, 0], "transition_levels": [{"charges": "+1/0", "above_valence_band_eV": 0.46, "below_conduction_band_eV": 1.49}]}, "structure": {"cell": {"a": 5.541, "c": 9.422}, "sites": [["Rb", "1a", 0, 0, 0], ["Rb", "4i", 0, 0.5, 0.2624], ["Li", "1b", 0, 0, 0.5], ["O", "2g", 0, 0, 0.3127], ["Te", "1c", 0.5, 0.5, 0]], "relaxed_in": "r²SCAN+rVV10", "starting_structure": "a calculated one from the Alexandria database"}, "ground_state": {"method": "r²SCAN+rVV10", "program": "our DFT code", "energy_above_hull_meV_per_atom": 41, "magnetic_order": "none"}, "notes_on_the_results": {"notes": ["VASP then ran HSE06 on two of the defect's structures and on the perfect cell, with the atoms held. Those are the states that were stable in r²SCAN or might become so, and the hybrid hasn't tested any other charge. The valence-band top is the perfect cell's highest level, moved by r²SCAN's step from its k-point to the true top, and the gap of 2.0 eV is HSE06's by our DFT code. These values leave out spin–orbit coupling, which hardly changes the ground state's gap.", "As the Fermi level rises through the gap, the defect's charge goes from +1 to 0. (+1/0) lies 0.46 eV above the valence-band top and 1.49 eV below the conduction-band bottom. No negative state was found to be stable in the gap.", "Counting from the valence-band top, the study from r²SCAN+rVV10's energies, in the same gap, has (+1/0) at 0.53 eV. That study's energy at a charge of +1 isn't plain r²SCAN's, whose self-interaction tends to spread a carrier. The trapped hole's energy is taken from its orbital, as calculated in the same structure without that carrier.", "At a charge of 0, it has 10 Rb at 3.10 to 4.08 Å, where Te had 12 Rb at 3.71 to 3.92 Å (of which 2 Rb are now 4.21 Å away). At a charge of +1, with one unpaired electron and 95% of the atoms' spin on one O, it has 8 Rb at 3.17 to 3.50 Å, where Te had 12 Rb at 3.71 to 3.92 Å (of which 4 Rb are now 4.17 to 4.23 Å away).", "With self-interaction taken out, the study in r²SCAN traps a hole 0.53 eV from the valence-band top, at a charge of +1. Methods can differ by half an eV or more on such a carrier, even on one structure."]}, "run_times": {"this_property": ["Our DFT code, r²SCAN single point, 2 runs (9 atoms): 4 s (36 k-points) and 12 s (128 k-points) on 4 vCPUs.", "Our DFT code, r²SCAN single point with band energies, 3 runs (9 atoms): from 4 s (36 k-points, bands at 13 k-points) to 14 s (64 k-points, bands at 4 k-points) on 4 vCPUs, summing to 32 s.", "Our DFT code, HSE06 single point with band energies (9 atoms, 75 k-points, bands at 1 k-point): 70 s on 16 vCPUs (Intel Xeon).", "Our DFT code, r²SCAN DFPT Γ-point phonons, permittivity and Born charges with their ground state (9 atoms, 72 k-points, further k-points of its own for the field's response): 58 s on 16 vCPUs (AMD EPYC).", "pydefect, finite-size charge corrections, 16 runs: 2 to 4 s each on 4 vCPUs (AMD EPYC), summing to 42 s.", "Its runs, timed or not, include those on the perfect crystal, and the semilocal search for the defect's structures."]}}